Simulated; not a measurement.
{"formula": "BiIn2GaI6", "space_group": "R3", "property": "Bader charges", "method": {"name": "r²SCAN+rVV10, with Bader's analysis of the density", "program": "our DFT code", "known_error": "In our tests on over 100 crystals, our DFT code's and VASP's mean charges of an element differed by 0.01 e in the median, and by about 0.3 e at most, in perchlorates, where our DFT code's match a calculation with all the electrons."}, "notes": ["A Bader charge is not an oxidation state: in a salt it's usually smaller, and in an alloy it also counts how the atoms share the space.", "Our own script averages the atoms' charges, and gives any maximum of the density on a bond between two like atoms of a non-metal or metalloid to those atoms.", "The values leave out spin–orbit coupling.", "The remaining notes are on the crystal's structure and ground state.", "The ground state's two gaps alone don't show whether spin–orbit coupling has inverted the bands.", "Without spin–orbit coupling, the gap in r²SCAN+rVV10 of a compound of Pb, Bi or Po can be far wider than the real one, as it is in PbTe and Bi₂Te₃.", "With spin–orbit coupling a gap in r²SCAN+rVV10 is usually too narrow, unless the bands are inverted, so it needn't be nearer the real one than the gap without."], "structure": {"cell": {"a": 8.37, "c": 21.096}, "sites": [["Bi", "3a", 0, 0, 0], ["In", "3a", 0, 0, 0.2047], ["In", "3a", 0, 0, 0.6991], ["Ga", "3a", 0, 0, 0.4968], ["I", "9b", 0.0139, 0.6087, 0.7544], ["I", "9b", 0.0689, 0.3312, 0.586]], "relaxed_in": "r²SCAN+rVV10", "starting_structure": "a calculated one from the Alexandria database"}, "values": {"mean_charges_e": {"Bi": 1.15, "In": 0.67, "Ga": 0.58, "I": -0.51}, "mean_basin_volumes_Å3": {"Bi": 24.7, "In": 35.3, "Ga": 21.9, "I": 50.6}}, "ground_state": {"method": "r²SCAN+rVV10", "program": "our DFT code", "energy_above_hull_meV_per_atom": 97, "magnetic_order": "none"}, "run_times": {"this_property": ["Our DFT code, r²SCAN+rVV10 single point with Bader charges (10 atoms, 98 k-points): 77 s on 4 vCPUs (Intel Xeon)."]}}